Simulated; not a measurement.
{"formula": "Sr3B6O11F2", "space_group": "P2_1", "property": "relaxed structure and formation energy", "method": {"name": "r²SCAN", "program": "dft", "known_error": "On oxides and halides in our tests, it missed measured formation enthalpies by 0.07 eV per atom and volumes by 1% on average. Its competing phases and elements may have used any of our builds. Put on one zero, their energies agreed within 0.13 meV per atom in nine of ten, but about one magnetic run in fifty ended in another state."}, "notes": ["The hull is built from a list of measured and predicted phases of these elements, in the same method. Most of those were relaxed by a learned potential and then loosely by DFT, which in a few left the potential's cell as it was.", "A label such as Sr1 counts that element's sites, in the structure's order.", "Our list of phases has no other structure of this formula, so none was compared.", "The gap in r²SCAN is typically 20 to 30% too narrow, by our tests."], "values": {"formation_energy_eV_per_atom": -3.053, "energy_above_hull_meV_per_atom": 0, "cohesive_energy_eV_per_atom": 6.49, "band_gap_eV": 6.08, "gap_is_direct": true, "least_direct_gap_eV": 6.08, "density_g_per_cm3": 3.71, "volume_Å3_per_atom": 11.02, "magnetic_order": "none", "dimensions_of_bonding": 3, "is_polar": true, "nearest_neighbours_Å": {"B–O": 1.36, "Sr–F": 2.43}, "neighbours": {"Sr1": "2 F at 2.43 and 2.50 Å and 7 O at 2.52 to 3.12 Å [1 more O at 3.41 Å]", "Sr2 and Sr3": "2 F at 2.43 to 2.49 Å and 6 O at 2.49 to 2.92 Å [1 more O at 3.11 to 3.15 Å]", "B1 and B5": "3 O at 1.36 to 1.38 Å", "B2, B3, B4 and B6": "4 O at 1.44 to 1.52 Å", "O1, O4, O6 and O11": "2 B at 1.36 to 1.50 Å (119 to 129° apart) and 1 Sr at 2.56 to 2.72 Å", "O2 and O7": "2 B at 1.36 to 1.50 Å (120 to 122° apart) and 2 Sr at 2.60 to 3.08 Å", "O3, O8 and O10": "2 B at 1.37 to 1.52 Å (121 to 124° apart) and 2 Sr at 2.61 to 2.74 Å", "O5 and O9": "2 B at 1.44 to 1.46 Å (128 to 138° apart) and 2 Sr (1 at 2.49 to 2.52 and 1 at 2.88 to 2.92 Å)", "F1 and F2": "3 Sr at 2.43 to 2.50 Å"}, "shortest_distances_of_other_pairs_Å": {"Sr–B": 3.15}, "lowest_mixture_of_other_formulas": [{"formula": "SrB4O7", "space_group": "Pmn2_1", "share_of_atoms": 0.545, "formation_energy_eV_per_atom": -2.823, "structure_is_from": "the Materials Project"}, {"formula": "SrB2O4", "space_group": "P2_1/c", "share_of_atoms": 0.318, "formation_energy_eV_per_atom": -2.923, "structure_is_by_analogy": true}, {"formula": "SrF2", "space_group": "Fm-3m", "share_of_atoms": 0.136, "formation_energy_eV_per_atom": -4.24, "structure_is_from": "the Materials Project"}], "energy_above_that_mixture_meV_per_atom": -5}, "measured": ["Measured at an unlisted temperature: a = 6.409 Å, b = 8.290 Å, c = 9.366 Å and β = 101.51° (McMillen et al., Inorganic Chemistry, 2012; COD 4328764). The relaxed volume is 0.6% smaller. In the measured cell, the relaxed fractional coordinates put every atom within 0.16 Å of its measured place.", "Measured: volume 11.08 Å³/atom (293 K, diffraction)."], "structure": {"cell": {"a": 6.386, "b": 8.251, "c": 9.391, "beta": 101.55}, "sites": [["Sr", "2a", 0.0192, 0, 0.2369], ["Sr", "2a", 0.4354, 0.6391, 0.4683], ["Sr", "2a", 0.4536, 0.1555, 0.9474], ["B", "2a", 0.0094, 0.3154, 0.4439], ["B", "2a", 0.0698, 0.6382, 0.1436], ["B", "2a", 0.1044, 0.8607, 0.9369], ["B", "2a", 0.1078, 0.0988, 0.6272], ["B", "2a", 0.27, 0.3782, 0.2101], ["B", "2a", 0.3289, 0.8543, 0.7334], ["O", "2a", 0.0135, 0.1935, 0.7277], ["O", "2a", 0.0518, 0.4772, 0.4487], ["O", "2a", 0.0779, 0.0367, 0.9571], ["O", "2a", 0.0881, 0.292, 0.1628], ["O", "2a", 0.136, 0.7843, 0.079], ["O", "2a", 0.1622, 0.2111, 0.5148], ["O", "2a", 0.1809, 0.7518, 0.6281], ["O", "2a", 0.2726, 0.5435, 0.2003], ["O", "2a", 0.2959, 0.8265, 0.8785], ["O", "2a", 0.3075, 0.0237, 0.692], ["O", "2a", 0.4518, 0.295, 0.2727], ["F", "2a", 0.3357, 0.4404, 0.9021], ["F", "2a", 0.3722, 0.9209, 0.3884]], "relaxed_in": "r²SCAN", "before_relaxation": {"source": "a measured one from the Crystallography Open Database", "space_group": "P2_1", "cell": {"a": 6.409, "b": 8.29, "c": 9.366, "beta": 101.51}, "sites": [["Sr", "2a", 0.0168, 0, 0.2403], ["Sr", "2a", 0.436, 0.6414, 0.4659], ["Sr", "2a", 0.4514, 0.1529, 0.951], ["B", "2a", 0.0079, 0.3143, 0.4442], ["B", "2a", 0.0694, 0.6368, 0.1431], ["B", "2a", 0.1037, 0.8586, 0.937], ["B", "2a", 0.1055, 0.0965, 0.6261], ["B", "2a", 0.2704, 0.3782, 0.2095], ["B", "2a", 0.3279, 0.8536, 0.7322], ["O", "2a", 0.009, 0.1911, 0.7244], ["O", "2a", 0.0522, 0.4752, 0.4511], ["O", "2a", 0.0764, 0.0354, 0.9558], ["O", "2a", 0.09, 0.293, 0.1648], ["O", "2a", 0.1316, 0.7851, 0.0789], ["O", "2a", 0.1603, 0.2077, 0.5117], ["O", "2a", 0.1831, 0.7522, 0.6269], ["O", "2a", 0.2757, 0.5428, 0.1967], ["O", "2a", 0.294, 0.8251, 0.8789], ["O", "2a", 0.3071, 0.0232, 0.6928], ["O", "2a", 0.4526, 0.2958, 0.2727], ["F", "2a", 0.3465, 0.4388, 0.8887], ["F", "2a", 0.3855, 0.9234, 0.3785]]}}, "notes_on_the_results": {"notes": ["DFT reaches this structure both by itself and after a learned potential has taken the relaxation's first steps. No distortion of lower symmetry was looked for, except any that an order of spins or orbitals brings, so the crystal may be unstable against one.", "Through its 7 O and 2 F, Sr1 shares edges with 2 Sr and 4 B, and corners with 5 Sr and 6 B. Through its 6 O and 2 F, Sr2 shares edges with 3 Sr and 2 B, and corners with 3 Sr and 8 B. Through its 6 O and 2 F, Sr3 shares edges with 3 Sr and 4 B, and corners with 4 Sr and 4 B. Through its 3 to 4 O, each B shares edges with 0 to 3 Sr, and corners with 1 to 4 Sr and 3 to 4 B (B–O–B 119 to 138°).", "The formation energy is relative to fcc Sr (ferromagnetic in r²SCAN, unlike the real metal; the moments lower that metal by about 8 meV per Sr atom), α-rhombohedral B, O₂ molecules and F₂ molecules.", "The SrB₂O₄ in the mixture lies 7 meV per atom below a measured form, which is in space group Pbcn (COD 2004652).", "The relaxed crystal is itself among the listed phases, one from the Materials Project, and the Materials Project or the COD lists a sample in its space group.", "No moments survive from a start with parallel spins.", "The band gap is direct, at Γ."]}, "run_times": {"relaxation_and_ground_state": ["The learned potential PET-MAD, first guess at the structure, which DFT may not use (44 atoms): 15 s on 4 vCPUs (Intel Xeon).", "r²SCAN single point, 3 runs (44 atoms): from 20 s (24 k-points, spin-polarised) to 27 s (90 k-points) on 16 vCPUs (AMD EPYC), summing to 70 s.", "r²SCAN relaxation, 2 runs (44 atoms): 14 s (12 k-points, 6 steps) and 16 s (24 k-points, 5 steps) on 16 vCPUs (AMD EPYC).", "r²SCAN single point with band energies, 2 runs (44 atoms, 24 k-points): 17 s (bands at 5 k-points) and 47 s (bands at 70 k-points) on 16 vCPUs (AMD EPYC).", "Together these used 45 vCPU-minutes."]}}